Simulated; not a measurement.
{"formula": "C6H18N2O10Te2V2", "space_group": "P2_1/c", "property": "band gap", "method": {"name": "HSE06, without phonons or spin–orbit coupling, but for the values that name the coupling", "program": "dft"}, "notes": ["HSE06's band edges were sought on its k-mesh, at points where the ground state's bands lie at or near their edges, and where its own levels pointed to a narrower gap. So a place that symmetry doesn't fix is usually taken from those bands, and is only rough.", "Coordinates of k are in the reciprocal axes of the conventional cell."], "values": {"band_gap_eV": 4.3, "gap_type": "indirect, but nearly direct", "valence_top_at": "near k = (0, 0.13, 0)", "conduction_bottom_at": "zone-boundary point k = (0, 0.5, 0)", "least_direct_gap_eV": 4.32, "least_direct_gap_at": "near k = (0, 0.25, 0)", "band_gap_with_spin_orbit_eV": 4.29}, "structure": {"cell": {"a": 10.643, "b": 6.308, "c": 11.423, "beta": 104.9}, "sites": [["N", "4e", 0.1483, 0.1722, 0.006], ["H", "4e", 0.0105, 0.6857, 0.4161], ["H", "4e", 0.0196, 0.0948, 0.412], ["H", "4e", 0.0589, 0.2032, 0.819], ["H", "4e", 0.0949, 0.5359, 0.6251], ["H", "4e", 0.1769, 0.0976, 0.383], ["H", "4e", 0.1734, 0.0715, 0.629], ["H", "4e", 0.2116, 0.0606, 0.9848], ["H", "4e", 0.2674, 0.196, 0.183], ["H", "4e", 0.3113, 0.1356, 0.5741], ["V", "4e", 0.317, 0.7085, 0.3247], ["C", "4e", 0.0444, 0.0644, 0.0499], ["C", "4e", 0.0972, 0.1948, 0.3965], ["C", "4e", 0.2312, 0.1996, 0.6058], ["O", "4e", 0.1634, 0.6491, 0.302], ["O", "4e", 0.3096, 0.6831, 0.6677], ["O", "4e", 0.354, 0.5793, 0.9109], ["O", "4e", 0.3686, 0.5155, 0.4726], ["O", "4e", 0.4615, 0.545, 0.2889], ["Te", "4e", 0.461, 0.6828, 0.6085]], "relaxed_in": "r²SCAN+U+rVV10 (U = 1 eV on V)", "starting_structure": "a measured one from the Crystallography Open Database"}, "ground_state": {"method": "r²SCAN+U+rVV10", "program": "dft", "energy_above_hull_meV_per_atom": 208, "band_gap_eV": 3.26, "band_gap_with_spin_orbit_eV": 3.25, "magnetic_order": "none"}, "notes_on_the_results": {"notes": ["The gap with spin–orbit coupling is HSE06's, less the 0.01 eV that the coupling takes from the gap in r²SCAN on this structure."], "on_the_method": {"known_error": "In our tests on 35 oxides of early transition metals to which it gave over 4 eV, HSE06's gap was always wider than the measured one, mostly an edge of absorption, by 1.0 eV on average."}}, "run_times": {"this_property": ["HSE06 single point with band energies (80 atoms, 12 k-points, bands at 8 k-points): 50 s on 32 vCPUs (AMD EPYC).", "r²SCAN single point, 2 runs (80 atoms): 10 s (18 k-points) and 19 s (54 k-points) on 16 vCPUs (AMD EPYC).", "r²SCAN single point with band energies, 2 runs (80 atoms, 18 k-points): 17 s (bands at 20 k-points) and 37 s (bands at 62 k-points) on 16 vCPUs (AMD EPYC).", "r²SCAN+SOC single point with band energies (80 atoms, 18 k-points, with a search for the band edges over many further k-points): 63 s on 16 vCPUs (AMD EPYC).", "Together these used 66 vCPU-minutes.", "Of these, the runs added for a hybrid functional (methods run: HSE06) used 27 vCPU-minutes.", "Of these, the runs added for a study of the band edges with spin–orbit coupling (methods run: r²SCAN, r²SCAN+SOC) used 39 vCPU-minutes.", "A calculation may also rest on runs that weren't added for it."]}}